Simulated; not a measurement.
{"formula": "LaAs2P3", "space_group": "P2_1/m", "property": "point defect", "of": {"defect": "Si on P's site", "site": ["P", "4f", 0.3841, 0.593, 0.0219]}, "method": {"name": "HSE06 supercell at one k-point, with the atoms held where r²SCAN left them after a search in PBEsol, and corrected for its size", "program": "VASP 6.6.1, with our DFT code for the band gap and the permittivities, and pydefect 0.10.1 for the correction", "known_error": "Only two deep acceptors' levels were checked, which were 0.06 and 0.13 eV deeper than measured; those tests had no host whose gap r²SCAN closes."}, "notes": ["Charges from +1 to −3 were calculated, in a supercell of 48 atoms whose images lie 9.9 Å apart. There, at one mean-value k-point, away from Γ, VASP relaxed 16 defect structures with PBEsol, and then, with r²SCAN, the best at each charge that the defect held. A relaxation stops, often at its first step in the second functional, once it is predicted to gain under 4 meV more in the first or 8 meV in the second, and that gain is counted. One that runs out of steps may have up to 50 meV left. The size correction (after Kumagai and Oba) uses a static permittivity of 15 to 20 by axis, from our DFT code's perturbation theory with r²SCAN. That functional gives this crystal next to no gap, so the permittivity is a rough one, from a coarse k-mesh that avoids the points of high symmetry, and with the response to a field in HSE06. Of two sites it is on the one that is lowest at a charge of −1, by 0.93 eV in PBEsol. Its other charges were started only there, and on another site its levels may differ."], "caution": "Some of these results are doubtful; see the notes after them.", "values": {"host_band_gap_eV": 0.09, "stable_charges": [0, -1], "transition_levels": [{"charges": "0/-1", "above_valence_band_eV": 0.02, "below_conduction_band_eV": 0.07, "kind": "shallow acceptor"}]}, "structure": {"cell": {"a": 4.967, "b": 9.854, "c": 5.771, "beta": 107.26}, "sites": [["La", "2e", 0.0807, 0.25, 0.3861], ["As", "4f", 0.2785, 0.5517, 0.3778], ["P", "2e", 0.2837, 0.25, 0.9325], ["P", "4f", 0.3841, 0.593, 0.0219]], "relaxed_in": "r²SCAN", "starting_structure": "a calculated one, made by putting other elements into a structure from the Materials Project or the Crystallography Open Database and relaxing it with the learned potential PET-OMat"}, "ground_state": {"method": "r²SCAN", "program": "our DFT code", "energy_above_hull_meV_per_atom": 11, "magnetic_order": "none"}, "notes_on_the_results": {"notes": ["VASP then ran HSE06 on two of the defect's structures and on the perfect cell, with the atoms held. Those are the states that were stable in r²SCAN or might become so, and the hybrid hasn't tested any other charge. The valence-band top is the perfect cell's highest level, moved by r²SCAN's step from its k-point to the true top, and the gap of 0.1 eV is HSE06's by our DFT code.", "As the Fermi level rises through the gap, the defect's charge goes from 0 to −1. (0/−1) is shallow: no deeper state of its hole was found, and a hydrogen-like model with a calculated band mass of 0.45 free-electron masses binds it by roughly 0.019 eV. No positive state was found to be stable in the gap.", "Counting from the valence-band top, the study from r²SCAN's energies, in the same gap, has (0/−1) shallow, about 0.019 eV from the valence-band top by a hydrogen-like model.", "At a charge of −1, it has 2 P at 2.29 Å and 1 As at 2.36 Å, where P had 2 P at 2.22 Å and 1 As at 2.30 Å.", "In HSE06 some of the charge is in a band at a charge of 0, so that state is left out.", "Much of the conduction-band bottom lies on La, whose 4f levels r²SCAN misplaces, so the defect's levels are less sure than usual.", "These further numbers aren't settled. A state at a charge of 0 isn't counted, since some of the charge is in a band. If it is counted, then by HSE06's own states, at 0 and −1, (0/−1) lies 0.02 eV above the valence-band top. The energy of so spread a hole depends on the cell. At its one k-point, the perfect crystal's highest filled level lies 0.26 eV below the valence-band top, and the hole gains up to 0.12 eV by exchange with itself.", "With so narrow a gap in r²SCAN the bands are far from parabolic, so the band mass is rough, and so is a shallow level's depth. Only the nearest neighbours are listed, so longer bonds may be left out.", "A shallow level's depth isn't the hybrid's own, since the model takes its mass and permittivity from the study in r²SCAN. The level (0/−1) lies so near the conduction-band bottom that the charge −1 may not be stable.", "In r²SCAN the crystal's bands meet or nearly do, so its step to the valence-band top is rough.", "The remaining notes are on the crystal's structure and ground state.", "The ground state's bands, in r²SCAN, touch or overlap only slightly, and that functional can close a real gap."]}, "run_times": {"this_property": ["Our DFT code, r²SCAN single point (12 atoms, 40 k-points): 13 s on 4 vCPUs (Intel Xeon Platinum 8259CL).", "Our DFT code, HSE06 single point with band energies, 2 runs (12 atoms, 72 k-points): 3.0 min (bands at 5 k-points) and 4.8 min (bands at 4 k-points) on 16 vCPUs (AMD EPYC).", "Our DFT code, r²SCAN single point with band energies (12 atoms, 90 k-points, bands at 4 k-points): 10 s on 4 vCPUs (AMD EPYC 9R45).", "Our DFT code, r²SCAN DFPT permittivity and Born charges with their ground state (12 atoms, 40 k-points): 28 min on 4 vCPUs (Intel Xeon Platinum 8259CL).", "Our DFT code, HSE06 DFPT permittivity and Born charges with their ground state (12 atoms, 40 k-points): 54 min on 32 vCPUs (Intel Xeon).", "Our DFT code, r²SCAN DFPT Γ-point phonons with their ground state (12 atoms, 40 k-points): 45 min on 4 vCPUs (Intel Xeon 6975P-C).", "pydefect, finite-size charge corrections, 17 runs: 2 to 3 s each on 4 vCPUs (AMD EPYC), summing to 45 s.", "Its runs, timed or not, include those on the perfect crystal, and the semilocal search for the defect's structures."]}}